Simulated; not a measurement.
{"formula": "C13H12F2N2O4", "space_group": "Pc", "property": "effective masses", "method": {"name": "r²SCAN+rVV10 without spin–orbit coupling or phonons, as the bare bands' conductivity masses, averaged over each edge's carriers at 300 K", "program": "The DFT code and BoltzTraP2 26.3.1"}, "notes": ["A carrier's mass is the harmonic mean over directions.", "The distance to the next band is the least at one k-point, among the states within 0.1 eV of the edge.", "A density-of-states mass gives the effective density of states at 300 K, and can lie under the conductivity mass where a band isn't parabolic.", "Values are capped at 50 mₑ. A heavier mass is only rough, and the interpolation's noise can make it far too light.", "Coordinates of k are in the reciprocal axes of the conventional cell.", "The remaining notes are on the crystal's structure and ground state.", "In a crystal of molecules, the gap in r²SCAN+rVV10 was typically 35 to 45% narrower than by G₀W₀ in our tests."], "structure": {"cell": {"a": 3.601, "b": 15.598, "c": 10.698, "beta": 92.34}, "sites": [["C", "2a", 0, 0.0026, 0], ["C", "2a", 0.0082, 0.4076, 0.3222], ["C", "2a", 0.0483, 0.0895, 0.0215], ["C", "2a", 0.0866, 0.4203, 0.4493], ["C", "2a", 0.08, 0.3277, 0.2704], ["C", "2a", 0.2294, 0.3525, 0.5194], ["C", "2a", 0.2308, 0.264, 0.3469], ["C", "2a", 0.6359, 0.1921, 0.7315], ["C", "2a", 0.7109, 0.039, 0.7977], ["C", "2a", 0.7642, 0.1258, 0.824], ["C", "2a", 0.8271, 0.02, 0.387], ["C", "2a", 0.8411, 0.4768, 0.2409], ["C", "2a", 0.9336, 0.1521, 0.9372], ["H", "2a", 0.0294, 0.4803, 0.4956], ["H", "2a", 0.0513, 0.4254, 0.858], ["H", "2a", 0.0261, 0.3162, 0.1715], ["H", "2a", 0.093, 0.0458, 0.5666], ["H", "2a", 0.2888, 0.3581, 0.6191], ["H", "2a", 0.2961, 0.2014, 0.3105], ["H", "2a", 0.4757, 0.3227, 0.9128], ["H", "2a", 0.4345, 0.2121, 0.5558], ["H", "2a", 0.4744, 0.3816, 0.0309], ["H", "2a", 0.5765, 0.0178, 0.7111], ["H", "2a", 0.7691, 0.3942, 0.7328], ["H", "2a", 0.9813, 0.2193, 0.9577], ["O", "2a", 0.3137, 0.3513, 0.97], ["O", "2a", 0.5245, 0.1617, 0.623], ["O", "2a", 0.6383, 0.2689, 0.7589], ["O", "2a", 0.6618, 0.4591, 0.143], ["N", "2a", 0.3011, 0.2762, 0.4696], ["N", "2a", 0.8902, 0.443, 0.7813], ["F", "2a", 0.2182, 0.1136, 0.1306], ["F", "2a", 0.7682, 0.1038, 0.3639]], "relaxed_in": "r²SCAN+rVV10", "starting_structure": "a measured one from the Crystallography Open Database"}, "values": {"electron_mass_mₑ": 5.4, "electron_masses_by_direction_mₑ": {"at 5° from a": 2.6, "at 5° from the normal to the ab plane": 6.0, "along b": "over 50"}, "electron_density_of_states_mass_mₑ": 4.4, "effective_density_of_conduction_states_at_300_K_per_cm3": 2.3e+20, "conduction_bottom_at": "zone-boundary point k = (0.5, 0.5, 0)", "distance_to_the_next_conduction_band_eV": 0.0, "hole_mass_mₑ": 3.4, "hole_masses_by_direction_mₑ": {"along a": 1.2, "normal to the ab plane": 35, "along b": "over 50"}, "hole_density_of_states_mass_mₑ": 5.4, "effective_density_of_valence_states_at_300_K_per_cm3": 3.1e+20, "valence_top_at": "zone-boundary point k = (0, 0.5, 0)", "distance_to_the_next_valence_band_eV": 0.0}, "ground_state": {"method": "r²SCAN+rVV10", "program": "dft", "energy_above_hull_meV_per_atom": 232, "magnetic_order": "none"}, "notes_on_the_results": {"notes": ["Electrons, whose edge lies at the zone-boundary point k = (0.5, 0.5, 0): 2.60 mₑ at 5° from a, 5.98 at 5° from the normal to the ab plane and 890 along b, with a harmonic mean of 5.42. Their density-of-states mass, with all bands and valleys, is 4.40 mₑ. At the edge's own wavevector, the next band lies 0.12 eV higher. Among the states within 0.1 eV of the edge, that vertical distance falls to zero.", "Holes, whose edge lies at the zone-boundary point k = (0, 0.5, 0): 1.17 mₑ along a, 35.1 normal to the ab plane and over 37000 along b, with a harmonic mean of 3.41. Their density-of-states mass, with all bands and valleys, is 5.37 mₑ. At the edge's own wavevector, the next band lies 0.04 eV lower. Among the states within 0.1 eV of the edge, that vertical distance falls to zero.", "The remaining notes are on the crystal's structure and ground state.", "Its volume ends 6% smaller than in the measured structure from which it began. The calculation leaves out thermal and zero-point expansion."], "on_the_method": {"known_error": "We have no test on crystals of molecules or on bands as narrow as its electrons' and holes', whose masses depend strongly on the functional, and whose real carriers often hop as small polarons."}}, "run_times": {"this_property": ["r²SCAN+rVV10 single point with band energies, 6 runs (66 atoms, 20 k-points): from 19 s (bands at 1 k-point) to 3.2 min (bands at 320 k-points) on 16 vCPUs, summing to 11 min.", "BoltzTraP2, band interpolation and Boltzmann transport (66 atoms, 10 bands, 386 irreducible k-points): 4 s on 4 vCPUs (Intel Xeon).", "Together these used 2.8 vCPU-hours."]}}